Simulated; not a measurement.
{"formula": "TaNb2W3Mo6", "space_group": "Immm", "property": "plasma frequency and Fermi velocity", "method": {"name": "r²SCAN", "program": "The DFT code and BoltzTraP2 26.3.1", "known_error": "In our tests on 28 metals, its plasma frequencies missed the measured ones by 13% in the median and were mostly too high, most of all in the magnets Fe and FeSn, at 1.7 and 2.6 times the measured."}, "notes": ["BoltzTraP2 interpolated the bands from 9786 irreducible k-points. The sums over the Fermi surface are at 300 K, without spin–orbit coupling. The plasma frequency is Drude's, unscreened. All electrons are taken to have one mean free path λ, which isn't calculated. Correlations that make electrons heavier are left out."], "structure": {"cell": {"a": 4.505, "b": 6.377, "c": 13.515}, "sites": [["Ta", "2a", 0, 0, 0], ["Nb", "4i", 0, 0, 0.3331], ["W", "2d", 0.5, 0, 0.5], ["W", "4j", 0.5, 0, 0.1659], ["Mo", "4h", 0, 0.2494, 0.5], ["Mo", "8l", 0, 0.2503, 0.1669]], "relaxed_in": "r²SCAN", "starting_structure": "a calculated one from the Alexandria database"}, "values": {"plasma_frequency_eV": 7.09, "rms_fermi_velocity_1e5_m_per_s": 7.91, "resistivity_times_mean_free_path_1e-16_ohm_m2": 8.18, "lowest_plasma_frequency_eV": 6.99, "highest_plasma_frequency_eV": 7.2, "resistivity_times_mean_free_path_along_best_axis_1e-16_ohm_m2": 8.01, "resistivity_times_mean_free_path_along_worst_axis_1e-16_ohm_m2": 8.39}, "ground_state": {"method": "r²SCAN", "program": "dft", "energy_above_hull_meV_per_atom": 2, "magnetic_order": "none"}, "notes_on_the_results": {"notes": ["The plasma frequency is 7.20 eV along b, 7.09 along c and 6.99 along a, with a root mean square of 7.09. On their own k-mesh, these sums have 0.50 states per eV and atom at the Fermi level.", "The resistivity times λ is 8.01 × 10⁻¹⁶ Ω m² along b, 8.14 along c and 8.39 along a, with a harmonic mean of 8.18."]}, "run_times": {"this_property": ["r²SCAN single point with band energies, 22 runs (12 atoms, 240 k-points): from 11 s (bands at 77 k-points) to 39 s (bands at 1,088 k-points) on 16 vCPUs (AMD EPYC), summing to 10 min.", "BoltzTraP2, band interpolation and Boltzmann transport, 4 runs (12 atoms): from 8 s (9 bands, 77 irreducible k-points) to 14 s (10 bands, 1,178 irreducible k-points) on 4 vCPUs (AMD EPYC), summing to 41 s.", "BoltzTraP2, band interpolation and Boltzmann transport, 2 runs (12 atoms, 10 bands): 44 s (3,306 irreducible k-points) and 5.6 min (9,786 irreducible k-points) on 32 vCPUs (AMD EPYC).", "Together these used 6.1 vCPU-hours."]}}